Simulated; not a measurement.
{"formula": "Cu2MgSiS4", "space_group": "I-42m", "property": "point defect", "of": {"defect": "Si vacancy"}, "method": {"name": "HSE06 supercell at one k-point, with the atoms held where r²SCAN left them after a search in PBEsol, and corrected for its size", "program": "VASP 6.6.1, with our DFT code for the band gap and the permittivities, and pydefect 0.10.1 for the correction"}, "notes": ["Each charge's spin was chosen at a k-point that splits degenerate levels, and in PBEsol unless another came close there, so a higher one may be the true one. Only the nearest neighbours are listed, so longer bonds may be left out.", "The remaining notes are on the crystal's structure and ground state.", "r²SCAN puts Cu's and Ag's filled d levels too high, so such a compound's gap is typically 0.6 to 1.1 eV too narrow, and can close."], "caution": "Some of these results are doubtful; see the notes after them.", "structure": {"cell": {"a": 5.391, "c": 10.228}, "sites": [["Cu", "4d", 0, 0.5, 0.25], ["Mg", "2a", 0, 0, 0], ["Si", "2b", 0, 0, 0.5], ["S", "8i", 0.2249, 0.2249, 0.3742]], "relaxed_in": "r²SCAN", "starting_structure": "a calculated one from the Open Quantum Materials Database"}, "values": {"host_band_gap_eV": 2.98, "stable_charges": null, "transition_levels": [{"charges": "+2/+1", "above_valence_band_eV": null, "below_conduction_band_eV": null}, {"charges": "+1/-1", "above_valence_band_eV": null, "below_conduction_band_eV": null}, {"charges": "-1/-2", "above_valence_band_eV": null, "below_conduction_band_eV": null}, {"charges": "-2/-3", "above_valence_band_eV": null, "below_conduction_band_eV": null}, {"charges": "-3/-4", "above_valence_band_eV": 2.44, "below_conduction_band_eV": 0.54}]}, "ground_state": {"method": "r²SCAN", "program": "our DFT code", "energy_above_hull_meV_per_atom": 3, "magnetic_order": "none"}, "notes_on_the_results": {"notes": ["Charges from +2 to −4 were calculated, in a supercell of 48 atoms whose images lie 9.9 Å apart. There, at one mean-value k-point, away from Γ, VASP relaxed 39 defect structures with PBEsol, and then, with r²SCAN, the best at each charge that the defect held. A relaxation stops, often at its first step in the second functional, once it is predicted to gain under 4 meV more in the first or 8 meV in the second, and that gain is counted. One that runs out of steps may have up to 50 meV left. The size correction (after Kumagai and Oba) uses a static permittivity of 8.2.", "VASP then ran HSE06 on seven of the defect's structures and on the perfect cell, with the atoms held. Those are the states that were stable in r²SCAN or might become so, and the hybrid hasn't tested any other charge. The valence-band top is the perfect cell's highest level, moved by r²SCAN's step from its k-point to the true top, and the gap of 3.0 eV is HSE06's by our DFT code.", "At a charge of 0 its lowest structure was run only without spin, between two states that have spin. So a lower state there may have been missed, and the level that skips it isn't settled.", "A hybrid can put a charge's structures and spins in another order than r²SCAN does, and tends to favour bonds between anions. So any other one that r²SCAN had relaxed was to be repeated too, if by r²SCAN's differences of energy it would come within 0.2 eV of being stable in HSE06, or within 0.8 eV where it has more such bonds than r²SCAN's choice. That added two runs, at a charge of −1 and −2, but none of them changes the stable states.", "The level (−3/−4) lies 2.44 eV above the valence-band top and 0.54 eV below the conduction-band bottom.", "At a charge of −4, its 4 nearest S (at first 2.14 Å away) move about 0.1 Å outwards. At a charge of −3, with one unpaired electron and 48% of the atoms' spin on two S and one Cu, its 4 nearest S (at first 2.14 Å away) move about 0.05 Å outwards. At a charge of −2, with two unpaired electrons and 50% of the atoms' spin on three S and one Cu, its 4 nearest S (at first 2.14 Å away) move about 0.05 Å outwards. At a charge of −1, with three unpaired electrons, its 4 nearest S (at first 2.14 Å away) move about 0.05 Å outwards. At a charge of +1, with one unpaired electron and 63% of the atoms' spin on two S, one S atom nearby moves 2.0 Å, into the empty site, and then has 2 S at 2.09 Å.", "At a charge of 0 at least one starting structure didn't settle, or rearranged the whole cell, and is left out. At a charge of −2 or above, the vacancy's holes can bond the anions around it in many ways. So further starting structures brought those anions together, or moved one towards the empty site. The most promising new structures, if any, were also relaxed in r²SCAN, and count where it finds them clearly lower. A still lower one isn't ruled out.", "The study in r²SCAN has these doubts, which the hybrid hasn't tested. With the Fermi level at the conduction-band bottom, Mg on Si's site and a distant vacancy of Mg together may cost less, so there this vacancy may turn into such a pair.", "HSE06 often makes so wide a gap too narrow, by a few tenths of an eV or, in the widest, by over 2 eV, so levels may lie further from one edge or both than is given, and one just inside the true gap may be missed.", "Separate calculations, on this crystal or similar ones, suggest that, at a charge of 0, −1, −2, −3 or −4, the vacancy may have a lower structure than this search found, in which an atom of another element has left its own site for the empty one. So the values that this is estimated to change most aren't given, and others may be off by some tenths of an eV. The other values and notes are for the structures that were found, which may persist behind a barrier that wasn't calculated."], "on_the_method": {"known_error": "This sort of defect wasn't checked systematically, but donors' levels deeper than 0.1 eV were 0.3 eV from measured ones on average, and anion vacancies' 0.5 eV."}}, "run_times": {"this_property": ["Our DFT code, r²SCAN single point (8 atoms, 75 k-points): 7 s on 4 vCPUs (Intel Xeon).", "Our DFT code, HSE06 single point with band energies (8 atoms, 75 k-points, bands at 4 k-points): 22 s on 16 vCPUs (Intel Xeon).", "Our DFT code, r²SCAN single point with band energies (8 atoms, 147 k-points, bands at 4 k-points): 7 s on 4 vCPUs (Intel Xeon).", "Our DFT code, r²SCAN DFPT Γ-point phonons, permittivity and Born charges with their ground state (8 atoms, 5×5×5 k-mesh, further k-points of its own for the field's response): 21 s on 16 vCPUs (AMD EPYC).", "pydefect, finite-size charge corrections, 51 runs: 1 to 4 s each on 4 vCPUs, summing to 2.0 min.", "Its runs, timed or not, include those on the perfect crystal, and the semilocal search for the defect's structures."]}}